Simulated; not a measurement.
{"material": "amorphous Zr₀.₉La₀.₁O₁.₄₂N₀.₃₅ on monolayer WS₂", "family": "amorphous insulators on monolayer channels", "design": {"channel": "WS2", "host": "Zr", "guest": "La", "share": 0.1, "nitrogen": 0.2}, "what": "one periodic stack of amorphous Zr₀.₉La₀.₁O₁.₄₂N₀.₃₅ and monolayer WS₂, with two interfaces", "formula": "La4W12Zr36H8N14O61S24", "method": "A stack is periodic, with one perfect trigonal prismatic sheet of 12 formula units between the two faces of a film of the insulator. The film was melted and quenched alone by the learned potential PET-MAD, with every mass set to 25 u, and four hydrogens on each face, which extra anions balance (two H₂O in an oxide). Restraints kept it within 21 Å, the anions apart, and each hydrogen on an anion near its face. That potential, with D3's dispersion, laid the sheet on the film and set the stack's height. Then r²SCAN+rVV10 relaxed its atoms for up to about eight steps at Γ, and r²SCAN at one other k-point lined up the sheet and the film's middle by the potentials at their atoms. The insulator's edges are medians over 6 cells of the glass alone, which PET-MAD quenched and r²SCAN relaxed. They are from PBE0 with 1/ε∞ of exact exchange, in one snapshot of PET-MAD's zero-point and 300 K vibrations. The sheet is cut from the 2H crystal, as r²SCAN+rVV10 relaxes that. Its edges are the free sheet's in HSE06, each moved as spin–orbit coupling moves r²SCAN's. The code is our DFT code, but for the crystal, the spin–orbit shifts and the glass's ε∞, which are VASP's.", "check_against_measurements": {"summary": "This method failed its check, against 20 barriers for holes by photoemission on MoS₂ and WS₂ of one or more layers. A change of insulator was 1.31 eV off (root mean square), where 0.5 was allowed and predicting no change gives 1.28. The values were 1.0 eV off, and the worst, one each of TiO₂ and ZnO, 2.5 eV. Three changes of channel on silica were 0.95 eV off, against 0.57. Six conduction edges by internal photoemission were from 0.4 eV too low to 1.4 eV too high. These figures are from before hydrogen was tethered to the anions in the melt. The channel's gap, which the barrier for electrons subtracts, is unchecked, as are the density, the permittivity and the bonds.", "properties": {}}, "caveats": ["The barriers rest on the dipoles of the film's faces, which the potential and the assumed amount of hydrogen set, and the standard errors leave that out. The potential feels no long-range field, and nothing keeps a film unpolarised. So a stack's barriers are for the film's middle, between faces whose own can differ by 2 eV. An insulator that is grown on a sheet may meet it quite differently, and its screening of the sheet's gap isn't included.", "A stack has a gap if r²SCAN gives it over 0.3 eV at its one k-point. The others are averaged in, and the mean is unsound if they are the majority.", "By our own rule, a cell is partly crystallised if its cations' strongest Bragg peak is over half a perfect crystal's. Glassy ones have 0.15 to 0.4 of it, and some lie between.", "The hybrid's gaps of these glasses can miss those of real films by about 2 eV either way. Silica's is 9.9 eV against a measured 8.9 (Afanas'ev and Stesmans, 2000).", "The quick quench leaves defects in some films, such as molecules of water, or silicon with under four anions."], "against_photoemission": "This very pair wasn't compared. In the check's ZrO₂ on monolayer WS₂, the barrier for holes is 0.57 eV below one group's measured value. Nitrogen moves the valence edge, and this design may miss by another amount.", "this_stack": {"electron_barrier_ev": 1.482, "hole_barrier_ev": 0.557, "r2scan_gap_at_one_k_point_ev": 1.887}, "mean_of_all_stacks": {"electron_barrier_ev": 1.649, "hole_barrier_ev": 0.398, "percent_with_a_gap": 100.0}, "partly_crystallised": false, "strongest_bragg_peak_of_the_cations": 0.316, "closest_pair_across_without_hydrogen": {"atoms": "S–O", "angstrom": 2.83}, "hydrogens_on_no_anion": 0, "quench_ps": 14.4, "structure_from_learned_potential": {"lattice_angstrom": [[10.97, 0.0, 0.0], [-5.485, 9.5, 0.0], [0.0, 0.0, 23.701]], "sites_fractional": [["W", 0.1717, 0.6987, 0.0488], ["S", 0.8392, 0.3659, 0.9813], ["S", 0.8372, 0.3637, 0.1138], ["W", 0.3376, 0.031, 0.048], ["S", 0.0045, 0.6989, 0.9839], ["S", 0.0043, 0.6978, 0.1149], ["W", 0.1715, 0.1973, 0.0481], ["S", 0.8404, 0.8651, 0.9813], ["S", 0.8345, 0.862, 0.1134], ["W", 0.3381, 0.5316, 0.0466], ["S", 0.0044, 0.1962, 0.9831], ["S", 0.0026, 0.1959, 0.1133], ["W", 0.5047, 0.8671, 0.0458], ["S", 0.1706, 0.5321, 0.9824], ["S", 0.1731, 0.5312, 0.1141], ["W", 0.5043, 0.3653, 0.0472], ["S", 0.1718, 0.0308, 0.9823], ["S", 0.1722, 0.0318, 0.1146], ["W", 0.6711, 0.6986, 0.0457], ["S", 0.3366, 0.3638, 0.981], ["S", 0.3386, 0.3666, 0.1133], ["W", 0.836, 0.0296, 0.0473], ["S", 0.5041, 0.6993, 0.9798], ["S", 0.5048, 0.7021, 0.1104], ["W", 0.6719, 0.1981, 0.047], ["S", 0.3354, 0.8645, 0.9813], ["S", 0.34, 0.8658, 0.1136], ["W", 0.838, 0.5314, 0.0482], ["S", 0.5038, 0.1974, 0.9817], ["S", 0.5057, 0.1994, 0.1131], ["W", 0.005, 0.8651, 0.0488], ["S", 0.6717, 0.5308, 0.9807], ["S", 0.6702, 0.5338, 0.1126], ["W", 0.0045, 0.3644, 0.0484], ["S", 0.6725, 0.0328, 0.98], ["S", 0.6701, 0.0309, 0.1126], ["N", 0.9512, 0.532, 0.7558], ["O", 0.2692, 0.6466, 0.6277], ["Zr", 0.8362, 0.483, 0.825], ["O", 0.3143, 0.3117, 0.8148], ["O", 0.182, 0.8087, 0.4172], ["O", 0.7544, 0.6112, 0.8007], ["O", 0.3335, 0.1992, 0.3591], ["O", 0.498, 0.9149, 0.6554], ["Zr", 0.7052, 0.6721, 0.2333], ["O", 0.6547, 0.0296, 0.4595], ["O", 0.3715, 0.0619, 0.4404], ["O", 0.3579, 0.0442, 0.7931], ["O", 0.6143, 0.9887, 0.8215], ["Zr", 0.9683, 0.3555, 0.7366], ["Zr", 0.5918, 0.1582, 0.8008], ["N", 0.9244, 0.9342, 0.7543], ["N", 0.7455, 0.5106, 0.2477], ["O", 0.4675, 0.3047, 0.4837], ["O", 0.2029, 0.206, 0.5438], ["O", 0.9757, 0.6572, 0.3346], ["O", 0.8089, 0.2789, 0.7972], ["Zr", 0.0099, 0.0939, 0.691], ["Zr", 0.6664, 0.6714, 0.5956], ["O", 0.5613, 0.5771, 0.5066], ["Zr", 0.8182, 0.917, 0.3272], ["O", 0.2647, 0.9087, 0.3163], ["Zr", 0.785, 0.213, 0.5147], ["O", 0.8238, 0.8121, 0.5313], ["Zr", 0.5124, 0.246, 0.3992], ["O", 0.6083, 0.4657, 0.399], ["O", 0.0147, 0.2007, 0.7702], ["Zr", 0.7576, 0.1704, 0.3816], ["Zr", 0.0597, 0.7383, 0.4929], ["O", 0.5257, 0.4009, 0.7227], ["La", 0.1263, 0.2621, 0.3454], ["O", 0.6016, 0.8436, 0.3093], ["Zr", 0.1051, 0.4402, 0.4633], ["Zr", 0.3677, 0.7197, 0.5476], ["O", 0.5041, 0.5991, 0.2186], ["La", 0.3598, 0.0905, 0.5465], ["Zr", 0.2025, 0.9869, 0.3758], ["Zr", 0.1622, 0.6733, 0.7787], ["O", 0.9223, 0.2545, 0.4413], ["Zr", 0.4683, 0.7115, 0.6813], ["O", 0.0615, 0.0424, 0.8556], ["O", 0.8461, 0.8715, 0.2479], ["O", 0.1663, 0.6328, 0.4913], ["O", 0.9447, 0.413, 0.6551], ["Zr", 0.4253, 0.9042, 0.4334], ["O", 0.2521, 0.4927, 0.5393], ["O", 0.468, 0.7467, 0.4657], ["Zr", 0.2169, 0.1095, 0.7961], ["N", 0.5753, 0.8079, 0.5677], ["O", 0.7312, 0.8317, 0.41], ["O", 0.2712, 0.9552, 0.6331], ["Zr", 0.5052, 0.7701, 0.82], ["N", 0.1187, 0.321, 0.2404], ["O", 0.0461, 0.708, 0.578], ["O", 0.8331, 0.0544, 0.5428], ["O", 0.3329, 0.4716, 0.3174], ["O", 0.1144, 0.9456, 0.5008], ["N", 0.0394, 0.6711, 0.8558], ["N", 0.1767, 0.4925, 0.7586], ["O", 0.0532, 0.3475, 0.8714], ["Zr", 0.7599, 0.7418, 0.7305], ["O", 0.3645, 0.8894, 0.5201], ["Zr", 0.8975, 0.0335, 0.8211], ["O", 0.7116, 0.3193, 0.3524], ["O", 0.2219, 0.1487, 0.714], ["O", 0.1549, 0.8203, 0.7242], ["O", 0.5649, 0.1533, 0.7168], ["O", 0.2562, 0.3878, 0.4396], ["N", 0.0166, 0.9684, 0.626], ["Zr", 0.775, 0.5275, 0.3337], ["O", 0.8233, 0.6673, 0.6642], ["Zr", 0.2424, 0.4567, 0.8338], ["O", 0.1046, 0.4892, 0.3805], ["O", 0.149, 0.3115, 0.6542], ["N", 0.8651, 0.1232, 0.3302], ["Zr", 0.308, 0.5324, 0.2426], ["O", 0.6892, 0.2957, 0.468], ["Zr", 0.6844, 0.8606, 0.4893], ["O", 0.7017, 0.6656, 0.3191], ["Zr", 0.0547, 0.8063, 0.6468], ["O", 0.5361, 0.0498, 0.3661], ["O", 0.3729, 0.7636, 0.3709], ["O", 0.7101, 0.5015, 0.5718], ["La", 0.6965, 0.3695, 0.6519], ["N", 0.6894, 0.8198, 0.6636], ["O", 0.459, 0.5643, 0.8561], ["Zr", 0.3546, 0.3917, 0.511], ["O", 0.2953, 0.6679, 0.8456], ["O", 0.8787, 0.6074, 0.4579], ["Zr", 0.0057, 0.0143, 0.5466], ["O", 0.8529, 0.1332, 0.6737], ["Zr", 0.6905, 0.9934, 0.622], ["O", 0.7214, 0.8395, 0.8534], ["O", 0.6699, 0.1677, 0.5859], ["O", 0.9769, 0.3704, 0.5408], ["O", 0.521, 0.0289, 0.2309], ["O", 0.4537, 0.2695, 0.6172], ["Zr", 0.3737, 0.9647, 0.704], ["N", 0.6132, 0.3397, 0.837], ["Zr", 0.4524, 0.893, 0.2921], ["N", 0.2778, 0.6889, 0.2661], ["Zr", 0.5391, 0.4648, 0.8051], ["O", 0.0333, 0.0029, 0.3589], ["La", 0.5057, 0.6342, 0.3776], ["O", 0.3812, 0.7982, 0.7479], ["Zr", 0.1642, 0.6761, 0.3403], ["Zr", 0.685, 0.4856, 0.4877], ["Zr", 0.3682, 0.3452, 0.667], ["N", 0.5476, 0.6721, 0.7554], ["Zr", 0.1121, 0.4468, 0.6107], ["N", 0.4663, 0.5435, 0.632], ["H", 0.76, 0.446, 0.2216], ["H", 0.0203, 0.3056, 0.2334], ["H", 0.5264, 0.0994, 0.2055], ["H", 0.1219, 0.246, 0.216], ["H", 0.7376, 0.7636, 0.8639], ["H", 0.0204, 0.7532, 0.8587], ["H", 0.0353, 0.3233, 0.9109], ["H", 0.092, 0.6761, 0.8918]]}, "structure_after_r2scan": {"lattice_angstrom": [[10.97, 0.0, 0.0], [-5.485, 9.5, 0.0], [0.0, 0.0, 23.701]], "sites_fractional": [["W", 0.1574, 0.7723, 0.0437], ["S", 0.8247, 0.4387, 0.9759], ["S", 0.8237, 0.4389, 0.1089], ["W", 0.3242, 0.1056, 0.0444], ["S", 0.9919, 0.775, 0.9774], ["S", 0.9903, 0.7713, 0.11], ["W", 0.1563, 0.2708, 0.045], ["S", 0.8251, 0.9397, 0.9773], ["S", 0.8225, 0.9383, 0.1101], ["W", 0.3244, 0.6056, 0.0438], ["S", 0.9901, 0.2686, 0.9788], ["S", 0.9878, 0.271, 0.1103], ["W", 0.4902, 0.9386, 0.0428], ["S", 0.1582, 0.6054, 0.9781], ["S", 0.1569, 0.6049, 0.1101], ["W", 0.4905, 0.4388, 0.0441], ["S", 0.1581, 0.1061, 0.9787], ["S", 0.1571, 0.1043, 0.1111], ["W", 0.6575, 0.7724, 0.043], ["S", 0.3215, 0.4365, 0.9781], ["S", 0.3225, 0.4382, 0.1102], ["W", 0.8221, 0.1042, 0.0437], ["S", 0.4904, 0.7713, 0.9765], ["S", 0.4915, 0.7736, 0.1093], ["W", 0.6569, 0.2726, 0.0425], ["S", 0.323, 0.9395, 0.9771], ["S", 0.3246, 0.9379, 0.11], ["W", 0.8254, 0.606, 0.0425], ["S", 0.4884, 0.272, 0.9774], ["S", 0.4922, 0.2727, 0.1102], ["W", 0.9905, 0.9391, 0.0443], ["S", 0.6566, 0.6045, 0.977], ["S", 0.6613, 0.6072, 0.1089], ["W", 0.9903, 0.4381, 0.0435], ["S", 0.6568, 0.1055, 0.9764], ["S", 0.6561, 0.1062, 0.1089], ["N", 0.9515, 0.5009, 0.7559], ["O", 0.2753, 0.6279, 0.629], ["Zr", 0.8459, 0.4486, 0.8274], ["O", 0.3101, 0.2835, 0.8205], ["O", 0.1903, 0.789, 0.4141], ["O", 0.7546, 0.5828, 0.8035], ["O", 0.3485, 0.1837, 0.3588], ["O", 0.5038, 0.8951, 0.659], ["Zr", 0.68, 0.6677, 0.2467], ["O", 0.6539, 0.0153, 0.4666], ["O", 0.3884, 0.0415, 0.4373], ["O", 0.3518, 0.0177, 0.7958], ["O", 0.6274, 0.9624, 0.8249], ["Zr", 0.9697, 0.3247, 0.7359], ["Zr", 0.5898, 0.1283, 0.8035], ["N", 0.9239, 0.9105, 0.7557], ["N", 0.7039, 0.4876, 0.2515], ["O", 0.4765, 0.2871, 0.4864], ["O", 0.2171, 0.1879, 0.55], ["O", 0.9769, 0.6054, 0.3269], ["O", 0.8031, 0.2429, 0.7935], ["Zr", 0.0149, 0.0689, 0.6936], ["Zr", 0.6733, 0.6532, 0.5976], ["O", 0.5723, 0.5617, 0.5072], ["Zr", 0.8442, 0.9029, 0.3315], ["O", 0.2823, 0.885, 0.3137], ["Zr", 0.7912, 0.1966, 0.518], ["O", 0.83, 0.7965, 0.5329], ["Zr", 0.5237, 0.2359, 0.404], ["O", 0.6212, 0.4515, 0.4025], ["O", 0.0223, 0.1818, 0.7775], ["Zr", 0.7647, 0.1411, 0.3831], ["Zr", 0.0806, 0.7247, 0.4945], ["O", 0.5238, 0.3787, 0.7257], ["La", 0.1484, 0.2484, 0.3478], ["O", 0.5981, 0.7773, 0.3], ["Zr", 0.1138, 0.4133, 0.4651], ["Zr", 0.3718, 0.6981, 0.5485], ["O", 0.4999, 0.5972, 0.2035], ["La", 0.3725, 0.0711, 0.5483], ["Zr", 0.2243, 0.9692, 0.3713], ["Zr", 0.1619, 0.6483, 0.7782], ["O", 0.927, 0.2284, 0.4444], ["Zr", 0.4694, 0.6883, 0.6821], ["O", 0.0481, 0.0179, 0.8585], ["O", 0.85, 0.8532, 0.2488], ["O", 0.1776, 0.6096, 0.486], ["O", 0.9446, 0.3854, 0.6554], ["Zr", 0.4315, 0.8757, 0.4327], ["O", 0.2574, 0.4724, 0.5413], ["O", 0.478, 0.7286, 0.4681], ["Zr", 0.2087, 0.0825, 0.8008], ["N", 0.5792, 0.792, 0.5705], ["O", 0.7385, 0.8415, 0.4107], ["O", 0.2748, 0.9336, 0.6338], ["Zr", 0.5042, 0.7409, 0.8205], ["N", 0.1296, 0.2969, 0.2403], ["O", 0.054, 0.6787, 0.5785], ["O", 0.8412, 0.0385, 0.5472], ["O", 0.3644, 0.454, 0.3153], ["O", 0.1257, 0.9285, 0.505], ["N", 0.0373, 0.662, 0.852], ["N", 0.1844, 0.4702, 0.7555], ["O", 0.0283, 0.3964, 0.8618], ["Zr", 0.7609, 0.7142, 0.7329], ["O", 0.3534, 0.8585, 0.519], ["Zr", 0.8814, 0.0013, 0.8213], ["O", 0.7066, 0.2872, 0.3552], ["O", 0.2231, 0.1273, 0.7179], ["O", 0.1537, 0.7915, 0.7232], ["O", 0.5608, 0.1297, 0.7198], ["O", 0.2707, 0.367, 0.4443], ["N", 0.0187, 0.9451, 0.6283], ["Zr", 0.7737, 0.4993, 0.3318], ["O", 0.829, 0.643, 0.6668], ["Zr", 0.2312, 0.4292, 0.8317], ["O", 0.118, 0.4551, 0.3797], ["O", 0.1475, 0.2877, 0.6562], ["N", 0.8797, 0.1044, 0.3314], ["Zr", 0.3169, 0.5068, 0.2427], ["O", 0.703, 0.2875, 0.4717], ["Zr", 0.6933, 0.8497, 0.4937], ["O", 0.7356, 0.6635, 0.3318], ["Zr", 0.0585, 0.7814, 0.6463], ["O", 0.5554, 0.9983, 0.3637], ["O", 0.3806, 0.731, 0.3713], ["O", 0.7152, 0.483, 0.5749], ["La", 0.7005, 0.3514, 0.6568], ["N", 0.6934, 0.7951, 0.6652], ["O", 0.4507, 0.5367, 0.8553], ["Zr", 0.3685, 0.3759, 0.5185], ["O", 0.2915, 0.6413, 0.8453], ["O", 0.8952, 0.5987, 0.4617], ["Zr", 0.0152, 0.9983, 0.5494], ["O", 0.8568, 0.1106, 0.6802], ["Zr", 0.6956, 0.9751, 0.626], ["O", 0.7205, 0.7972, 0.851], ["O", 0.6745, 0.148, 0.5895], ["O", 0.9859, 0.3538, 0.5417], ["O", 0.5353, 0.9883, 0.2301], ["O", 0.4588, 0.2481, 0.62], ["Zr", 0.3743, 0.9422, 0.7058], ["N", 0.6187, 0.3121, 0.839], ["Zr", 0.4609, 0.8528, 0.2922], ["N", 0.2772, 0.6554, 0.2674], ["Zr", 0.5397, 0.4369, 0.8084], ["O", 0.0512, 0.9826, 0.3568], ["La", 0.519, 0.6105, 0.3849], ["O", 0.3845, 0.7767, 0.7498], ["Zr", 0.1689, 0.643, 0.3417], ["Zr", 0.7021, 0.4747, 0.4908], ["Zr", 0.3687, 0.321, 0.6686], ["N", 0.5473, 0.6455, 0.7555], ["Zr", 0.116, 0.4274, 0.6126], ["N", 0.4693, 0.5189, 0.6305], ["H", 0.6646, 0.4063, 0.2238], ["H", 0.0288, 0.2779, 0.2383], ["H", 0.5618, 0.0785, 0.2145], ["H", 0.1278, 0.2173, 0.2175], ["H", 0.7411, 0.7207, 0.853], ["H", 0.0099, 0.738, 0.8496], ["H", 0.0336, 0.412, 0.902], ["H", 0.0968, 0.6823, 0.8874]]}, "definitions": "The barrier for holes is the channel's valence edge less the insulator's, and that for electrons is the insulator's conduction edge less the channel's. By our own rule, the glass's valence edge passes over one filled level for every 20 anions, which in oxides usually puts it 0.2 to 0.7 eV under the highest, and with nitrogen can put it further. Its conduction edge passes over up to as many empty levels that are spread over fewer than ten atoms.", "run_times": ["r²SCAN and HSE06 on the channel in our DFT code, 2 runs (3 to 12 atoms): 22 to 28 s each on 16 vCPUs (AMD EPYC, Intel Xeon).", "melt, quench and vibrations of the glass with PET-MAD, 6 runs (108 atoms): 1,938 to 2,370 s each on 4 vCPUs (AMD EPYC).", "r²SCAN relaxation of the glass in our DFT code, 6 runs (108 atoms): 148 to 864 s each on 16 vCPUs (AMD EPYC, Intel Xeon).", "levels of the glass in our DFT code, once with HSE06 and twice with dielectric-dependent PBE0, 6 runs (108 atoms): 274 to 532 s each on 16 vCPUs (AMD EPYC, Intel Xeon).", "melt and quench of the film with PET-MAD, 16 runs (123 atoms): 1,666 to 1,966 s each on 4 vCPUs (AMD EPYC).", "relaxation of the sheet on the film with PET-MAD and D3, 16 runs (159 atoms): 408 to 501 s each on 4 vCPUs (AMD EPYC).", "r²SCAN+rVV10 relaxation of the stack in our DFT code, 16 runs (159 atoms): 70 to 209 s each on 16 vCPUs (AMD EPYC, Intel Xeon)."]}